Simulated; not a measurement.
{"formula": "K2WO2(P2O7)", "space_group": "C2/c", "property": "refractive index and optical absorption", "method": {"name": "r²SCAN by independent particles, moved to HSE06's gap, without excitons, local fields, phonons or spin–orbit coupling", "program": "dft", "known_error": "In our tests on 54 crystals with direct gaps over 1.2 eV, it missed the refractive index measured below the gap by 3% on average, while Abbe numbers were about a quarter too high, and absorption near the edge was often only half the measured."}, "notes": ["If p, d or f levels of W form a band edge, spin–orbit coupling mixes them, which can brighten a weak or forbidden transition, though not one that parity forbids, and can shrink the spread between polarisations.", "The onsets share the error of HSE06's gap. In our tests on 35 oxides of early transition metals to which it gave over 4 eV, HSE06's gap was always wider than the measured one, mostly an edge of absorption, by 1.0 eV on average.", "Coordinates of k are in the reciprocal axes of the conventional cell.", "The remaining notes are on the crystal's structure and ground state.", "In a wide-gap oxide of Ti, V, Nb, Ta, Mo or W, the gap in r²SCAN is typically 0 to 15% below the measured edge of absorption, by our tests."], "caution": "Some of these results are doubtful; see the notes after them.", "values": {"refractive_index_at_long_wavelengths": 1.66, "electronic_permittivity": 2.77, "refractive_index_at_589_nm": 1.69, "refractive_index_at_589_nm_by_polarisation": {"at 20° from c": 1.67, "along b": 1.69, "at 11° from a": 1.7}, "birefringence_at_long_wavelengths": 0.029, "birefringence_at_589_nm": 0.03, "abbe_number": 42, "onset_of_direct_absorption_at_1_per_μm_eV": 5.54, "onset_above_band_gap_eV": 0.01, "onset_of_direct_absorption_at_10_per_μm_eV": 5.64, "direct_absorption_at_589_nm_per_μm": 0, "efficiency_of_an_ideal_solar_cell_0.5_μm_thick_by_direct_absorption_percent": 0.0}, "structure": {"cell": {"a": 13.823, "b": 8.046, "c": 15.489, "beta": 98.85}, "sites": [["K", "8f", 0.1467, 0.1612, 0.2384], ["K", "8f", 0.1462, 0.0778, 0.975], ["W", "8f", 0.1148, 0.3536, 0.6359], ["P", "8f", 0.037, 0.3042, 0.4229], ["P", "8f", 0.1282, 0.4159, 0.845], ["O", "8f", 0.0257, 0.1521, 0.3677], ["O", "8f", 0.0365, 0.3187, 0.856], ["O", "8f", 0.0529, 0.4144, 0.0831], ["O", "8f", 0.0719, 0.2534, 0.5193], ["O", "8f", 0.121, 0.478, 0.7488], ["O", "8f", 0.1265, 0.4125, 0.3982], ["O", "8f", 0.1475, 0.1671, 0.687], ["O", "8f", 0.2217, 0.3314, 0.8793], ["O", "8f", 0.226, 0.4255, 0.6129]], "relaxed_in": "r²SCAN", "starting_structure": "a calculated one from the Materials Project"}, "ground_state": {"method": "r²SCAN", "program": "dft", "energy_above_hull_meV_per_atom": 0, "magnetic_order": "none"}, "notes_on_the_results": {"notes": ["Every transition is moved up by 1.23 eV, which makes the least direct gap 5.53 eV, as in HSE06. That is also its band gap, to within 0.02 eV.", "The transition across r²SCAN's least direct gap, at a point near k = (0.37, 0.09, 0.38), is weak: its Kane energy 2|p|²/m is 0.01 eV, as a mean over polarisations. Several states lie at each end, and the Kane energy is summed over those at one end. The first transition at that point whose mean Kane energy is 1 eV or more lies 1.38 eV higher.", "Some polarisation reaches 1 per μm at 5.53 eV, and at 5.66 eV all of them do, a spread of 0.13 eV. The first polarisation lies along b and the last at 10° from a, 90° apart.", "Up to 13 eV, the mean ε₂, smoothed by 0.1 eV, has peaks of 1.9 at 5.9 eV, 3.5 at 7.0 eV, 2.2 at 7.4 eV and 2.9 at 11.6 eV.", "Spin–orbit coupling, which is left out, narrows the least direct gap by 0.07 eV, and may move the onsets by as much."]}, "run_times": {"this_property": ["HSE06 single point with band energies (56 atoms, 9 k-points, bands at 8 k-points): 50 s on 32 vCPUs (AMD EPYC).", "r²SCAN single point with independent-particle optics (56 atoms, 24 k-points, 12-point k-mesh for the optics, 388 bands, k·p interpolation between the k-points): 82 s on 16 vCPUs (AMD EPYC).", "r²SCAN single point with independent-particle optics (56 atoms, 24 k-points, 1 k-point for the optics, 119 empty bands): 42 s on 16 vCPUs (AMD EPYC).", "Together these used 60 vCPU-minutes."]}}